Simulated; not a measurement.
{"material": "amorphous SiO₂/largely crystalline HfO₂ with an oxide layer of Ta, at 10.9×10¹⁴ cations/cm²", "family": "thinner and thicker dipole layers between amorphous silica and largely crystalline hafnia", "design": {"dopant": "Ta", "codopant": null, "share": 50, "cations": 12}, "added_cations_1e14_per_cm2": {"Ta": 10.88}, "method": "Learned potentials made this structure. NEP89 quenched the two films, and PET-MAD relaxed them, and then, with every mass set to 25 u, melted the middle of the stack at 5000 K, held it at 3200 K for 4.5 ps, cooled it to 1400 K in 9 ps and then to 100 K, and relaxed it. r²SCAN at 500 eV (PAW, Γ point, dipole correction) then relaxed it for up to 12 steps, towards 0.12 eV/Å. Atoms tagged 0 stayed where the potentials put them, and those tagged 2 moved as one body. The undoped stacks' and crystalline oxides' values were calculated beforehand in the DFT code, with the same PAW files. A threshold shift is the vacuum step of a blank, which is the same stack with a layer of HfO₂, less this stack's. The blank's layer has as many cations as this one. What HSE06 adds to the blank is taken from a blank with eight. No cell was tested for whether bonds still join the silica to the hafnia.", "check_against_measurements": "At this dose the method failed its check. With La, Al and Y, mean shifts from the blank were 0.37 V off, where predicting no shift gives 0.29, though the three came out in the measured order. From the stack with no layer, which wasn't the check's zero, they were 0.20 V off. The measured values were interpolated or scaled from other doses, and the other elements and quantities are unchecked at this one. Measured with Ta alone, in other stacks: about +0.1 V from a cap of unknown dose (Sato et al., VLSI Symposium 2008).", "limits": "There is no silicon channel, gate metal or fixed charge, and the layer was put at the interface by hand. The potentials have no explicit long-range electrostatics. PET-MAD's energies favour large dipoles more than r²SCAN's do, so it probably exaggerates differences between layers. The slab's free faces can set its gap. The melt's height is fixed by an assumed volume for each oxide, which the added thickness mostly repeats.", "note": "This is one small glass. Its step scatters from glass to glass by 0.6 to 1.2 V, depending on the layer, so only the mean of many is a prediction. A state's shares are as the DFT code divides it among the atoms, and another division would give other shares.", "zero_of_the_shifts": "The blank only adds HfO₂ to HfO₂, which should shift nothing, yet its vacuum step lies 0.41 ± 0.05 V from that of the stack with no layer, for an unknown cause. So the zero of these shifts is unsure by about that much, and those from the blank were mostly more negative than the measured ones. This layer's mean shift is negative from the blank and positive from the stack with no layer, so the calculation doesn't show which way it moves a threshold.", "threshold_shift_of_all_cells_V": {"mean": -0.365, "standard_error": 0.061, "cells": 128, "mean_from_the_stack_with_no_layer": 0.045}, "r2SCAN": {"vacuum_step_hafnia_less_silica_eV": -1.596, "slab_gap_eV": 3.89, "highest_filled_state_shares": {"O": 0.95, "Si": 0.0, "Hf": 0.02, "Ta": 0.02}, "lowest_empty_state_shares": {"O": 0.33, "Si": 0.0, "Hf": 0.06, "Ta": 0.62}, "threshold_shift_V": 0.344, "largest_force_left_eV_per_angstrom": 0.104, "dopants": {"Ta": {"effective_coordination_number": 4.92, "oxygen_bond_angstrom": 1.928, "share_of_its_oxygens_on_Si": 0.15, "share_of_its_oxygens_on_Hf": 0.41}}, "Si_O_Si_bridges": 45, "oxygens_on_one_Si": 6, "O_O_bonds": 0}, "structure_from_the_learned_potentials": {"cell_angstrom": [10.5, 10.5, 31.0], "elements": "O O O O Si O O Si Si Si O O Si O O O O Si Si O O O O O Si Si O Si O O O O O Si Si Si O Si Si Si Si O O O O O O Si O O O O O O O O O O Si Si Si O O Si O O Si O O O Si O O O Hf O O Hf O O O Hf O O Hf O Hf Hf O O O O Hf Hf Hf O O O Hf Hf O O O O O O O Hf Hf Hf Hf O O Hf Hf O O O O Hf O O Hf Hf O Hf O Hf O O O Hf O O O O O O Hf O O O O O Ta Ta O Ta Ta O O O O O Ta O O Ta O O O Ta O Ta O O Ta O O O Ta O O O O O O O O Ta Ta O O O O O", "tags": "010010111110011101101110100110101000000001110010011010100001000001101110212112121222212221121112211222222211111112221111121121121212121222221211111111111111111111111111111111111111111111", "positions_angstrom": [[6.782, 2.084, 7.271], [0.19, 9.554, 11.554], [2.41, 1.189, 8.068], [6.141, 0.869, 5.031], [0.833, 8.922, 12.891], [6.708, 7.78, 6.299], [3.219, 1.663, 13.72], [8.66, 1.716, 12.879], [0.126, 5.233, 9.595], [6.149, 5.514, 10.622], [2.151, 3.001, 11.534], [4.824, 8.987, 5.152], [7.979, 6.825, 6.717], [4.959, 2.69, 11.6], [4.736, 5.873, 9.881], [1.438, 5.778, 10.457], [10.348, 5.186, 7.953], [2.246, 0.498, 9.502], [8.429, 7.346, 9.652], [9.706, 1.882, 7.673], [0.971, 1.264, 10.128], [8.492, 8.72, 10.489], [9.534, 6.289, 10.146], [5.014, 4.557, 7.468], [6.399, 2.561, 10.794], [10.426, 5.354, 6.337], [1.465, 5.712, 5.885], [0.634, 2.556, 11.058], [2.088, 9.418, 9.152], [2.702, 5.34, 8.163], [10.444, 3.715, 10.148], [10.083, 3.88, 5.781], [7.521, 2.395, 11.938], [9.359, 0.531, 8.508], [7.016, 2.098, 5.658], [4.957, 0.007, 5.759], [5.346, 5.989, 5.209], [6.513, 0.741, 8.128], [1.21, 9.049, 7.791], [5.143, 7.518, 5.819], [9.977, 2.309, 6.127], [7.029, 6.709, 10.059], [8.515, 0.104, 12.534], [0.857, 8.684, 16.479], [9.336, 6.486, 5.842], [7.905, 10.429, 8.146], [3.475, 0.955, 10.43], [2.366, 6.455, 7.036], [0.948, 1.643, 5.792], [9.686, 8.533, 18.522], [6.278, 1.374, 9.653], [7.331, 5.355, 6.907], [10.059, 8.517, 13.889], [8.602, 1.874, 5.318], [3.753, 3.47, 9.486], [1.222, 7.476, 7.581], [6.362, 3.542, 5.258], [3.753, 7.246, 6.682], [2.174, 0.802, 6.472], [1.802, 6.099, 12.01], [5.979, 4.816, 6.188], [10.334, 9.829, 8.067], [5.356, 10.391, 7.357], [4.13, 4.898, 8.784], [1.809, 9.721, 6.444], [3.296, 5.597, 12.402], [3.554, 2.551, 10.804], [3.577, 0.885, 5.651], [9.152, 0.703, 10.102], [0.801, 5.355, 13.101], [9.183, 9.994, 11.187], [8.545, 7.534, 8.037], [7.636, 5.61, 24.142], [9.351, 4.214, 22.32], [2.384, 6.729, 24.439], [2.462, 7.108, 22.244], [9.957, 3.488, 19.821], [9.386, 1.477, 24.44], [7.589, 9.836, 20.18], [7.634, 8.136, 23.95], [7.629, 4.758, 20.627], [4.134, 4.145, 25.539], [4.126, 2.888, 23.956], [5.885, 8.101, 25.902], [2.384, 1.48, 24.44], [0.396, 5.059, 16.339], [5.886, 6.727, 24.434], [4.134, 9.394, 25.537], [2.387, 5.295, 25.969], [7.367, 5.514, 17.649], [5.617, 3.924, 19.363], [0.632, 8.135, 23.953], [7.751, 8.46, 21.682], [5.998, 9.882, 16.82], [4.232, 2.948, 21.898], [5.888, 5.293, 25.963], [0.633, 2.886, 23.958], [7.89, 7.141, 20.129], [5.864, 0.418, 20.392], [5.886, 1.478, 24.439], [9.386, 2.85, 25.911], [2.382, 8.102, 25.908], [5.885, 0.042, 25.966], [2.386, 0.044, 25.967], [4.134, 0.363, 24.147], [7.634, 2.885, 23.955], [5.862, 4.181, 22.272], [9.449, 5.57, 20.781], [7.635, 3.13, 21.872], [0.436, 3.006, 21.733], [4.234, 8.291, 21.797], [3.744, 4.656, 21.023], [4.051, 9.76, 20.384], [0.635, 9.391, 25.538], [7.636, 9.39, 25.536], [9.386, 0.04, 25.967], [3.964, 1.724, 20.279], [2.159, 9.757, 21.968], [5.937, 6.959, 22.258], [9.124, 0.692, 20.146], [9.457, 7.039, 22.268], [7.636, 0.361, 24.149], [2.448, 5.912, 20.111], [5.715, 5.515, 20.784], [9.384, 8.099, 25.905], [0.679, 8.344, 21.936], [1.011, 4.948, 21.227], [7.637, 4.144, 25.535], [5.828, 1.657, 22.248], [9.384, 5.293, 25.965], [2.816, 1.293, 16.162], [0.636, 4.142, 25.542], [2.356, 1.995, 22.231], [5.884, 2.853, 25.907], [5.958, 9.446, 21.958], [0.636, 0.359, 24.148], [0.637, 5.608, 24.149], [2.384, 2.852, 25.912], [9.387, 6.726, 24.436], [4.126, 8.138, 23.953], [9.311, 1.715, 22.189], [4.134, 5.612, 24.148], [7.472, 1.857, 20.301], [3.245, 4.168, 14.704], [8.174, 7.173, 18.076], [1.434, 4.784, 14.797], [1.658, 10.011, 13.725], [1.049, 8.436, 18.344], [4.454, 2.176, 15.099], [2.34, 6.495, 15.338], [4.753, 5.64, 17.387], [8.854, 7.518, 16.277], [8.541, 1.985, 14.462], [4.946, 6.404, 14.852], [1.665, 1.168, 14.761], [4.291, 6.975, 20.244], [1.903, 4.477, 18.707], [4.724, 5.095, 13.6], [5.54, 0.716, 15.338], [8.029, 10.138, 16.046], [0.949, 2.926, 14.65], [8.79, 1.621, 16.463], [9.024, 0.785, 18.177], [0.178, 4.224, 18.117], [4.685, 3.052, 16.791], [5.577, 3.498, 14.211], [9.679, 9.079, 15.626], [9.618, 9.536, 21.512], [2.476, 7.103, 18.105], [9.789, 5.834, 18.704], [2.488, 0.513, 20.568], [0.717, 1.32, 20.412], [1.776, 9.992, 19.029], [6.647, 4.039, 10.125], [6.736, 8.253, 17.823], [5.708, 0.398, 18.39], [10.415, 0.46, 15.6], [10.215, 2.718, 17.062], [5.997, 5.535, 12.228], [3.767, 6.928, 16.468], [6.008, 4.094, 17.612], [1.7, 7.668, 12.392], [4.385, 8.674, 16.464], [0.942, 7.432, 20.141], [7.395, 2.8, 16.985], [10.156, 2.174, 12.301]]}, "structure_after_r2SCAN": {"cell_angstrom": [10.5, 10.5, 31.0], "elements": "O O O O Si O O Si Si Si O O Si O O O O Si Si O O O O O Si Si O Si O O O O O Si Si Si O Si Si Si Si O O O O O O Si O O O O O O O O O O Si Si Si O O Si O O Si O O O Si O O O Hf O O Hf O O O Hf O O Hf O Hf Hf O O O O Hf Hf Hf O O O Hf Hf O O O O O O O Hf Hf Hf Hf O O Hf Hf O O O O Hf O O Hf Hf O Hf O Hf O O O Hf O O O O O O Hf O O O O O Ta Ta O Ta Ta O O O O O Ta O O Ta O O O Ta O Ta O O Ta O O O Ta O O O O O O O O Ta Ta O O O O O", "tags": "010010111110011101101110100110101000000001110010011010100001000001101110212112121222212221121112211222222211111112221111121121121212121222221211111111111111111111111111111111111111111111", "positions_angstrom": [[6.782, 2.084, 7.271], [0.229, 9.359, 11.346], [2.41, 1.189, 8.068], [6.141, 0.869, 5.031], [0.982, 8.788, 12.653], [6.708, 7.78, 6.299], [3.451, 1.468, 13.559], [8.72, 1.607, 12.823], [0.18, 5.214, 9.579], [6.236, 5.395, 10.56], [2.161, 2.97, 11.515], [4.824, 8.987, 5.152], [7.979, 6.825, 6.717], [4.979, 2.721, 11.584], [4.804, 5.819, 9.885], [1.549, 5.653, 10.4], [10.348, 5.186, 7.953], [2.274, 0.48, 9.492], [8.482, 7.308, 9.639], [9.706, 1.882, 7.673], [0.987, 1.229, 10.116], [8.411, 8.678, 10.477], [9.679, 6.356, 10.143], [5.014, 4.557, 7.468], [6.419, 2.486, 10.783], [10.426, 5.354, 6.337], [1.465, 5.712, 5.885], [0.65, 2.537, 11.016], [2.12, 9.406, 9.131], [2.702, 5.34, 8.163], [10.446, 3.697, 10.123], [10.083, 3.88, 5.781], [7.519, 2.244, 11.928], [9.359, 0.531, 8.508], [7.016, 2.098, 5.658], [4.957, 0.007, 5.759], [5.346, 5.989, 5.209], [6.513, 0.741, 8.128], [1.21, 9.049, 7.791], [5.143, 7.518, 5.819], [9.977, 2.309, 6.127], [7.134, 6.557, 9.992], [8.652, -0.013, 12.522], [1.11, 8.496, 16.305], [9.336, 6.486, 5.842], [7.905, 10.429, 8.146], [3.503, 0.948, 10.415], [2.366, 6.455, 7.036], [0.948, 1.643, 5.792], [9.954, 8.208, 18.366], [6.243, 1.31, 9.656], [7.331, 5.355, 6.907], [10.289, 8.308, 13.702], [8.602, 1.874, 5.318], [3.753, 3.462, 9.47], [1.222, 7.476, 7.581], [6.362, 3.542, 5.258], [3.753, 7.246, 6.682], [2.174, 0.802, 6.472], [1.962, 5.982, 11.934], [5.979, 4.816, 6.188], [10.334, 9.829, 8.067], [5.356, 10.391, 7.357], [4.13, 4.898, 8.784], [1.809, 9.721, 6.444], [3.418, 5.411, 12.38], [3.568, 2.541, 10.785], [3.577, 0.885, 5.651], [9.165, 0.659, 10.105], [0.916, 5.308, 13.019], [9.224, 9.898, 11.129], [8.545, 7.534, 8.037], [7.965, 5.316, 23.926], [9.68, 3.912, 22.112], [2.713, 6.436, 24.222], [2.785, 6.808, 22.025], [10.28, 3.18, 19.623], [9.715, 1.184, 24.224], [7.914, 9.532, 19.979], [7.963, 7.843, 23.734], [7.963, 4.45, 20.421], [4.463, 3.852, 25.322], [4.455, 2.595, 23.739], [6.214, 7.808, 25.685], [2.713, 1.187, 24.224], [0.649, 4.832, 16.17], [6.216, 6.434, 24.217], [4.463, 9.101, 25.32], [2.716, 5.002, 25.752], [7.617, 5.214, 17.465], [5.912, 3.605, 19.226], [0.96, 7.842, 23.736], [8.071, 8.158, 21.473], [6.255, 9.599, 16.63], [4.566, 2.668, 21.67], [6.217, 5.0, 25.746], [0.962, 2.593, 23.741], [8.136, 6.832, 19.925], [6.194, 0.113, 20.2], [6.215, 1.184, 24.222], [9.714, 2.557, 25.694], [2.711, 7.809, 25.692], [6.214, -0.252, 25.749], [2.715, -0.25, 25.75], [4.463, 0.07, 23.93], [7.963, 2.592, 23.738], [6.196, 3.89, 22.06], [9.772, 5.27, 20.581], [7.96, 2.83, 21.656], [0.768, 2.706, 21.535], [4.556, 7.993, 21.582], [4.066, 4.391, 20.848], [4.376, 9.471, 20.195], [0.964, 9.098, 25.321], [7.964, 9.097, 25.319], [9.715, -0.253, 25.751], [4.279, 1.43, 20.069], [2.476, 9.463, 21.778], [6.256, 6.67, 22.061], [9.449, 0.382, 19.958], [9.775, 6.742, 22.056], [7.965, 0.068, 23.932], [2.77, 5.615, 19.912], [6.065, 5.241, 20.584], [9.713, 7.806, 25.688], [1.005, 8.048, 21.724], [1.334, 4.634, 21.017], [7.966, 3.85, 25.319], [6.154, 1.365, 22.033], [9.713, 5.0, 25.748], [2.951, 1.111, 15.979], [0.965, 3.849, 25.325], [2.696, 1.693, 22.025], [6.213, 2.56, 25.69], [6.283, 9.145, 21.75], [0.965, 0.066, 23.931], [0.966, 5.314, 23.932], [2.713, 2.559, 25.696], [9.716, 6.433, 24.219], [4.455, 7.844, 23.736], [9.638, 1.416, 21.984], [4.463, 5.318, 23.931], [7.805, 1.548, 20.094], [3.456, 3.924, 14.639], [8.432, 6.871, 17.863], [1.656, 4.627, 14.632], [1.795, 9.944, 13.394], [1.311, 8.146, 18.156], [4.646, 1.928, 15.0], [2.607, 6.301, 15.184], [4.993, 5.349, 17.263], [9.139, 7.258, 16.087], [8.656, 1.85, 14.405], [5.228, 6.144, 14.747], [1.84, 1.028, 14.538], [4.622, 6.693, 20.027], [2.204, 4.189, 18.505], [4.912, 4.837, 13.517], [5.719, 0.449, 15.179], [8.269, 9.891, 15.881], [1.145, 2.776, 14.399], [9.033, 1.361, 16.323], [9.384, 0.477, 17.997], [0.471, 3.926, 17.94], [4.894, 2.715, 16.733], [5.8, 3.273, 14.176], [9.927, 8.849, 15.447], [9.945, 9.23, 21.316], [2.736, 6.823, 17.916], [10.056, 5.524, 18.502], [2.806, 0.22, 20.377], [1.036, 1.024, 20.224], [2.073, 9.674, 18.865], [6.715, 3.92, 10.054], [6.998, 7.955, 17.6], [6.022, 0.104, 18.201], [10.619, 0.239, 15.362], [10.49, 2.461, 16.845], [6.156, 5.372, 12.165], [4.044, 6.666, 16.324], [6.237, 3.794, 17.468], [1.926, 7.576, 12.197], [4.617, 8.421, 16.32], [1.224, 7.104, 19.948], [7.637, 2.488, 16.913], [10.167, 2.14, 12.236]]}, "run_times": ["melt and quench of 2 cells with the learned potential PET-MAD, 64 runs (186 atoms): 2,757 to 5,511 s each on 4 vCPUs (AMD EPYC, Intel Xeon).", "r²SCAN relaxation, 128 runs (186 atoms): 140 to 1,916 s each on 16 vCPUs (AMD EPYC, Intel Xeon).", "HSE06 single point, 4 runs (186 atoms): 699 to 1,373 s each on 16 vCPUs (AMD EPYC, Intel Xeon)."]}